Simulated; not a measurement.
{"formula": "Tl2POF5", "space_group": "I4mm", "property": "spin–orbit splittings at the band edges", "method": {"name": "r²SCAN with spin–orbit coupling", "program": "dft", "known_error": "In our tests on 11 semiconductors with no atom heavier than tellurium, r²SCAN's split-off energies were typically 5% under the measured ones (in Carrier and Wei, arXiv:cond-mat/0403409), while its gaps are usually too narrow, and its spin splittings have had only one test against measurement (Sakano et al., arXiv:1205.3005)."}, "notes": ["The bands, and so the gap, were made self-consistent with spin–orbit coupling, with no atom moved.", "Coordinates of k are in the reciprocal axes of the conventional cell.", "The remaining notes are on the crystal's structure and ground state.", "The gap of a halide in r²SCAN+rVV10 is typically 25 to 35% too narrow, by our tests.", "With spin–orbit coupling a gap in r²SCAN+rVV10 is usually too narrow, so it needn't be nearer the real one than the gap without."], "structure": {"cell": {"a": 5.599, "c": 9.242}, "sites": [["Tl", "4b", 0, 0.5, 0], ["P", "2a", 0, 0, 0.2342], ["O", "2a", 0, 0, 0.0677], ["F", "2a", 0, 0, 0.4223], ["F", "8c", 0.2091, 0.2091, 0.2542]], "relaxed_in": "r²SCAN+rVV10", "starting_structure": "a calculated one from the Alexandria database"}, "values": {"r²SCAN_gap_without_the_coupling_eV": 3.82, "r²SCAN_gap_with_the_coupling_eV": 3.58, "valence_top_at": "near k = (0.51, 0.49, 0)", "conduction_bottom_at": "near k = (0.51, 0.49, 0)", "valence_spin_splitting_meV": 0, "valence_spin_splitting_coefficient_α_eV_Å": "under 0.05", "conduction_spin_splitting_meV": 6, "conduction_spin_splitting_coefficient_α_eV_Å": 0.17}, "ground_state": {"method": "r²SCAN+rVV10", "program": "dft", "energy_above_hull_meV_per_atom": 77, "magnetic_order": "none"}, "notes_on_the_results": {"notes": ["Without the coupling, neither edge is a threefold level that lies clear of the other bands, so no split-off energy is given.", "Spins at the valence edge: the band's two branches lie within 1 meV of each other. Near the zone-boundary point k = (0.5, 0.5, 0) they have no splitting that is linear in k, or one with a coefficient under 0.05 eV Å. The fit gives about 0.008, which is too small to be resolved here.", "Spins at the conduction edge: the band's two branches lie 5.8 meV apart. The edge lies 0.017 Å⁻¹ from the zone-boundary point k = (0.5, 0.5, 0), where time reversal makes them meet, and 1.5 meV lower than the band there. Near that point they part by 2αk, with a linear coefficient α of 0.17 eV Å along [1 −1 0], 0.05 along [1 1 0], and next to nothing at right angles to both. The spins keep mostly to one axis, along [1 1 0]. Their component along it makes up 92% of their squared length, with each direction of k weighted by its splitting squared. The points that are equivalent to it, or nearly, have other axes, and over them all the share is 50%. Rashba's pattern makes up 23% of the spins' squared length, with the same weights."]}, "run_times": {"this_property": ["r²SCAN single point, 2 runs (9 atoms): 6 s (75 k-points) and 10 s (245 k-points) on 4 vCPUs (Intel Xeon).", "r²SCAN single point with band energies, 2 runs (9 atoms, 75 k-points): 6 s (bands at 4 k-points) and 15 s (bands at 62 k-points) on 4 vCPUs (Intel Xeon).", "r²SCAN+SOC single point with band energies (9 atoms, 75 k-points, with a search for the band edges over many further k-points): 45 s on 16 vCPUs (Intel Xeon).", "Together these used 14 vCPU-minutes."]}}